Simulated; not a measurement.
{"material": "Ni₂Ge on 3C-SiC(001)", "family": "contacts to silicon carbide", "design": {"semiconductor": "3C-SiC", "face": "(001)", "contact": "Ni2Ge"}, "name": "Ni₂Ge on 3C-SiC(001)", "semiconductor": "3C-SiC", "semiconductor_face": "(001)", "contact": "Ni2Ge", "contact_structure": "Co₂Si type", "contact_space_group": "Pnma", "spin": "none, so any magnetic order is left out", "terminating_element": null, "segregated_element": null, "method": "Periodic cells of alternating semiconductor and contact, each with two interfaces and its own orientation of the contact, which takes the strain. The learned potential PET-MAD chose each cell's endings and arrangement. Our DFT code then relaxed all but the semiconductor's middle in r²SCAN (PAW, 480 eV). A barrier joins r²SCAN's Fermi level to the bulk's HSE06 band edges through the electrostatic potential in that middle, with spin–orbit coupling in the valence edge. It and the interface energy are means of the cell's two interfaces. The interface energy is against the bulk semiconductor and the strained contact, whose strain energy is the learned potential's, at the chemical potentials given, which are in the middle of any range that is left free, and against the pure element for any added atoms. That with no reservoir has each cell at the potentials that favour it least, of those that the two crystals allow. A relaxation has settled once its forces are under 0.12 eV/Å and the next step promises under 0.03 eV, or once they are under 0.35 eV/Å and two steps have gained under 0.03 eV.", "check_against_measurements": {"summary": "This method failed its comparison with measurements on such contacts. Against 8 published barriers of cleanly laid or reacted contacts on bare 6H-SiC, it was 0.39 eV off (root mean square), and 0.18 eV too high on average. Seven more, on oxygen-covered 3C-SiC, were 0.71 eV too low. Over all 15, the difference between two contacts was 0.51 eV off, which is worse than the 0.41 eV of predicting none, and had the right sign in only 12 of 23 pairs that differ by 0.2 eV or more. Most compounds, and interface energies, are unchecked. The calculated gaps are 0.11 to 0.14 eV under the measured ones in Hara's thesis (Kyoto University). So these values are this method's, and aren't known to be a real contact's.", "properties": {}}, "notes": ["every interface is clean and at 0 K; the search lets the outer 3 to 4 Å of each crystal mix, which for a reactive metal can take up most or all of the contact, as that may be only 11 Å thick", "the search is short and can miss the lowest arrangement, and the barriers have no image lowering or band bending", "the k-mesh is shifted to leave out the zone's centre, so states at a band's very edge aren't sampled; a negative barrier means that the Fermi level lies in the band, and its size is rough", "VASP supplied the band edges' small steps from the k-mesh to the true extrema, and the spin–orbit shift"], "electron_barrier_eV": 0.7, "hole_barrier_eV": 1.53, "hse06_band_gap_eV": 2.22, "interface_energy_J_per_m2": 1.55, "interface_energy_with_no_reservoir_J_per_m2": 1.97, "values_are": "means over the cells", "cells_without_a_result": 0, "barrier_standard_error_eV": 0.19, "barrier_standard_error_is": "from the 0.27 eV by which such a contact's cells usually scatter", "chemical_potentials_against_the_elements_eV": {"Si": -0.36, "C": -0.36, "Ni": -0.19, "Ge": -0.39}, "cells": [{"contact_face": "(001)", "contact_strains_percent": [2.1, -3.8], "area_angstrom2": 75.8, "formula": "C72Ge36Ni79Si80", "electron_barrier_eV": 0.66, "hole_barrier_eV": 1.56, "interface_energy_J_per_m2": 1.58, "rough_electron_barriers_at_the_semiconductors_upper_and_lower_faces_from_the_field_in_its_middle_eV": [0.57, 0.75], "k_mesh": [4, 2, 1], "largest_force_eV_per_angstrom": 0.059, "relaxation_settled": true, "thickest_mixed_layer_angstrom": 0.0, "contact_atoms": 115, "contact_atoms_over_3.6_angstrom_from_the_semiconductors": 84, "structure_from_the_learned_potential": {"lattice_angstrom": [[-6.157, 0.0, 0.0], [-3.079, -12.314, 0.0], [2.21, 2.946, 39.08]], "species": ["Ge", "Ge", "Ge", "Ge", "Ni", "Ni", "Ni", "Ni", "Ge", "Ge", "Ge", "Ge", "Ni", "Ni", "Ni", "Ni", "Ni", "Ni", "Ni", "Ni", "Ni", "Ni", "Ni", "Si", "Si", "Si", "Si", "Si", "Si", "Si", "Si", "C", "C", "C", "C", "C", "C", "C", "C", "Si", "Si", "Si", "Si", "Si", "Si", "Si", "Si", "C", "C", "C", "C", "C", "C", "C", "C", "Si", "Si", "Si", "Si", "Si", "Si", "Si", "Si", "C", "C", "C", "C", "C", "C", "C", "C", "Si", "Si", "Si", "Si", "Si", "Si", "Si", "Si", "C", "C", "C", "C", "C", "C", "C", "C", "Si", "Si", "Si", "Si", "Si", "Si", "Si", "Si", "C", "C", "C", "C", "C", "C", "C", "C", "Si", "Si", "Si", "Si", "Si", "Si", "Si", "Si", "C", "C", "C", "C", "C", "C", "C", "C", "Si", "Si", "Si", "Si", "Si", "Si", "Si", "Si", "C", "C", "C", "C", "C", "C", "C", "C", "Si", "Si", "Si", "Si", "Si", "Si", "Si", "Si", "C", "C", "C", "C", "C", "C", "C", "C", "Si", "Si", "Si", "Si", "Si", "Si", "Si", "Si", "C", "C", "C", "C", "C", "C", "C", "C", "Si", "Si", "Si", "Si", "Si", "Si", "Si", "Si", "Ni", "Ni", "Ni", "Ni", "Ni", "Ni", "Ni", "Ni", "Ni", "Ge", "Ge", "Ge", "Ge", "Ni", "Ni", "Ni", "Ni", "Ni", "Ni", "Ni", "Ge", "Ge", "Ge", "Ge", "Ni", "Ni", "Ni", "Ni", "Ni", "Ni", "Ni", "Ni", "Ge", "Ge", "Ge", "Ge", "Ni", "Ni", "Ni", "Ni", "Ni", "Ni", "Ni", "Ni", "Ge", "Ge", "Ge", "Ge", "Ni", "Ni", "Ni", "Ni", "Ni", "Ni", "Ni", "Ni", "Ge", "Ge", "Ge", "Ge", "Ni", "Ni", "Ni", "Ni", "Ni", "Ni", "Ni", "Ni", "Ge", "Ge", "Ge", "Ge", "Ni", "Ni", "Ni", "Ni", "Ni", "Ni", "Ni", "Ni", "Ge", "Ge", "Ge", "Ge", "Ni", "Ni", "Ni", "Ni", "Ni", "Ni", "Ni", "Ni"], "cartesian_positions_angstrom": [[-8.849, -12.336, -14.307], [-3.551, -3.03, -14.304], [-5.07, -9.201, -14.27], [-7.349, -6.108, -14.242], [-3.005, -7.636, -14.386], [-1.474, -1.524, -14.373], [-6.864, -10.747, -14.252], [-5.334, -4.59, -14.217], [-5.251, -12.123, -13.038], [-0.941, -3.261, -12.971], [-4.373, -6.292, -12.946], [-7.945, -9.122, -12.966], [-4.378, -0.023, -12.382], [-4.888, -3.056, -12.289], [-3.958, -8.569, -12.25], [-2.2, -6.821, -12.202], [-2.804, -1.901, -12.122], [-3.226, -10.896, -12.141], [-2.968, -4.485, -12.101], [-0.303, -1.154, -12.098], [-5.949, -10.202, -12.012], [-6.35, -5.178, -11.996], [-6.155, -7.687, -11.998], [-4.624, -1.518, -10.519], [-7.688, -10.784, -10.476], [-4.628, -4.606, -10.449], [-1.584, -4.683, -10.343], [-4.58, -10.708, -10.349], [-1.554, -1.536, -10.316], [-4.703, -7.732, -10.304], [-7.595, -7.653, -10.285], [-4.611, 0.007, -9.312], [-4.632, -3.066, -9.312], [-7.712, -9.242, -9.288], [-4.598, -6.149, -9.283], [-1.534, -3.098, -9.269], [-4.631, -12.288, -9.269], [-4.608, -9.232, -9.184], [-1.542, -6.153, -9.171], [-9.223, -12.306, -8.2], [-3.097, -3.076, -8.2], [-6.145, -3.077, -8.192], [-6.176, -12.304, -8.192], [-6.172, -9.243, -8.158], [-6.136, -6.144, -8.15], [-3.064, -9.232, -8.149], [-3.088, -6.156, -8.144], [-3.086, -1.536, -7.104], [-6.155, -1.533, -7.104], [-3.071, -10.78, -7.083], [-3.088, -4.604, -7.083], [-6.144, -4.603, -7.078], [-6.156, -7.696, -7.075], [-6.17, -10.781, -7.078], [-3.077, -7.695, -7.062], [-1.541, -1.536, -6.008], [-4.619, -1.537, -5.999], [-1.539, -4.607, -5.996], [-4.619, -10.781, -5.996], [-4.616, -4.61, -5.982], [-7.699, -10.779, -5.983], [-4.618, -7.701, -5.981], [-7.694, -7.69, -5.98], [-7.696, -9.234, -4.898], [-1.539, -6.148, -4.9], [-1.539, -3.072, -4.906], [-4.618, -9.242, -4.9], [-4.618, -6.156, -4.898], [-4.618, -3.072, -4.899], [-4.619, -0.002, -4.899], [-1.54, -0.003, -4.905], [-6.157, -12.314, -3.81], [-6.157, -9.236, -3.81], [-6.157, -6.157, -3.81], [-3.079, -12.314, -3.81], [-3.079, -9.236, -3.81], [-3.079, -6.157, -3.81], [-3.079, -3.079, -3.81], [-6.157, -3.079, -3.81], [-6.157, -10.775, -2.721], [-6.157, -7.696, -2.721], [-6.157, -4.618, -2.721], [-3.079, -10.775, -2.721], [-3.079, -7.696, -2.721], [-3.079, -4.618, -2.721], [-3.079, -1.539, -2.721], [-6.157, -1.539, -2.721], [-1.539, -1.539, -1.633], [-4.618, -10.775, -1.633], [-4.618, -7.696, -1.633], [-4.618, -1.539, -1.633], [-7.696, -10.775, -1.633], [-7.696, -7.696, -1.633], [-1.539, -4.618, -1.633], [-4.618, -4.618, -1.633], [-1.539, 0.0, -0.544], [-4.618, -9.236, -0.544], [-4.618, -6.157, -0.544], [-4.618, 0.0, -0.544], [-7.696, -9.236, -0.544], [-1.539, -6.157, -0.544], [-1.539, -3.079, -0.544], [-4.618, -3.079, -0.544], [-6.157, -3.079, 0.544], [-3.079, -12.314, 0.544], [-3.079, -9.236, 0.544], [-3.079, -3.079, 0.544], [-6.157, -12.314, 0.544], [-6.157, -9.236, 0.544], [-6.157, -6.157, 0.544], [-3.079, -6.157, 0.544], [-6.157, -1.539, 1.633], [-3.079, -10.775, 1.633], [-3.079, -7.696, 1.633], [-3.079, -1.539, 1.633], [-6.157, -10.775, 1.633], [-6.157, -7.696, 1.633], [-6.157, -4.618, 1.633], [-3.079, -4.618, 1.633], [-4.618, -4.618, 2.721], [-4.618, -1.539, 2.721], [-7.696, -10.775, 2.721], [-1.539, -4.618, 2.721], [-1.539, -1.539, 2.721], [-4.618, -10.775, 2.721], [-4.618, -7.696, 2.721], [-7.696, -7.696, 2.721], [-4.618, -3.079, 3.81], [-7.696, -12.314, 3.81], [-7.696, -9.236, 3.81], [-1.539, -3.079, 3.81], [-4.618, -12.314, 3.81], [-4.618, -9.236, 3.81], [-4.618, -6.157, 3.81], [-1.539, -6.157, 3.81], [-3.08, -6.168, 4.906], [-3.08, -3.081, 4.894], [-6.154, -12.312, 4.891], [-6.155, -6.162, 4.903], [-6.159, -3.088, 4.896], [-3.08, -12.31, 4.89], [-3.075, -9.229, 4.907], [-6.156, -9.235, 4.905], [-6.167, -1.54, 5.96], [-3.081, -1.536, 5.968], [-3.073, -10.768, 5.985], [-3.088, -4.63, 5.987], [-6.148, -10.776, 5.99], [-6.166, -4.633, 6.0], [-6.148, -7.693, 6.01], [-3.071, -7.698, 6.031], [-4.63, -1.53, 7.034], [-1.542, -1.542, 7.049], [-7.691, -10.789, 7.072], [-4.604, -10.778, 7.077], [-1.563, -4.624, 7.082], [-4.619, -4.62, 7.082], [-4.623, -7.713, 7.122], [-7.67, -7.686, 7.124], [-4.643, -3.052, 8.109], [-1.578, -3.083, 8.13], [-4.591, -12.316, 8.127], [-4.636, -0.025, 8.147], [-7.642, -9.248, 8.158], [-4.606, -6.175, 8.227], [-1.547, -6.14, 8.238], [-4.613, -9.264, 8.235], [-3.058, -0.058, 9.178], [-6.178, -3.026, 9.209], [-3.128, -3.008, 9.226], [-6.158, -5.842, 9.259], [-3.006, -9.256, 9.247], [-0.019, -0.029, 9.313], [-6.187, -9.453, 9.375], [-3.063, -6.161, 9.421], [-4.964, -7.559, 10.222], [-3.732, -4.528, 10.808], [-8.694, -10.686, 10.826], [-2.93, -1.467, 10.846], [-6.164, -4.359, 10.956], [-6.501, -1.691, 10.986], [-2.7, -7.88, 11.024], [-6.115, -11.19, 11.062], [-6.629, -8.899, 11.561], [-6.452, -6.597, 11.709], [-4.345, -9.619, 11.758], [-4.72, -0.384, 11.825], [-2.035, -3.346, 11.834], [-4.573, -2.762, 12.492], [-3.869, -11.958, 12.552], [-2.303, -5.752, 12.448], [-4.382, -7.429, 12.893], [-7.913, -10.501, 13.089], [-2.602, -1.261, 13.214], [-6.555, -4.256, 13.302], [-4.412, -5.08, 13.415], [-2.102, -8.151, 13.442], [-6.568, -1.929, 13.695], [-5.813, -11.22, 13.736], [-6.508, -6.678, 14.107], [-2.68, -3.682, 14.161], [-4.813, -0.507, 14.205], [-4.008, -9.715, 14.11], [-2.855, -6.312, 14.872], [-5.046, -3.232, 15.031], [-1.173, -0.138, 15.061], [-6.62, -9.272, 14.88], [-7.212, -4.853, 15.461], [-3.262, -1.759, 15.454], [-8.624, -10.927, 15.387], [-4.814, -7.832, 15.303], [-2.674, -8.615, 16.084], [-4.987, -5.568, 16.113], [-1.111, -2.526, 16.138], [-6.5, -11.715, 16.123], [-6.913, -7.114, 16.603], [-3.082, -4.028, 16.675], [-5.353, -0.965, 16.663], [-4.587, -10.18, 16.582], [-2.901, -6.334, 17.321], [-5.215, -3.262, 17.409], [-1.331, -0.153, 17.407], [-6.723, -9.394, 17.317], [-7.004, -4.757, 17.786], [-3.117, -1.641, 17.797], [-8.508, -10.872, 17.747], [-4.69, -7.815, 17.712], [-2.184, -8.204, 18.6], [-4.492, -5.151, 18.644], [-0.652, -2.046, 18.661], [-6.038, -11.266, 18.622], [-6.302, -6.646, 18.984], [-2.458, -3.555, 19.003], [-4.76, -0.461, 18.986], [-3.997, -9.696, 18.944], [-2.272, -5.851, 19.779], [-4.586, -2.755, 19.781], [-3.816, -11.974, 19.77], [-6.126, -8.916, 19.749], [-6.493, -4.295, 20.224], [-2.645, -1.211, 20.26], [-8.033, -10.437, 20.202], [-4.202, -7.368, 20.222], [-2.084, -8.179, 21.009], [-4.38, -5.116, 21.048], [-0.533, -2.027, 21.056], [-5.924, -11.248, 21.022], [-6.448, -6.732, 21.372], [-2.621, -3.608, 21.357], [-4.903, -0.544, 21.336], [-4.145, -9.752, 21.307], [-2.758, -6.325, 22.348], [-5.1, -3.246, 22.354], [-1.242, -0.139, 22.317], [-6.625, -9.368, 22.312], [-7.111, -4.792, 22.465], [-3.284, -1.714, 22.559], [-8.655, -10.934, 22.45], [-4.785, -7.881, 22.54], [-2.639, -8.664, 23.467], [-4.953, -5.621, 23.42], [-1.148, -2.485, 23.417], [-6.507, -11.739, 23.401], [-6.927, -7.124, 23.942], [-3.106, -4.023, 23.88], [-5.412, -0.969, 23.824], [-4.6, -10.195, 23.812]]}, "structure_relaxed_in_r2scan": {"lattice_angstrom": [[-6.157, 0.0, 0.0], [-3.079, -12.314, 0.0], [2.226, 2.984, 39.045]], "species": ["Ge", "Ge", "Ge", "Ge", "Ni", "Ni", "Ni", "Ni", "Ge", "Ge", "Ge", "Ge", "Ni", "Ni", "Ni", "Ni", "Ni", "Ni", "Ni", "Ni", "Ni", "Ni", "Ni", "Si", "Si", "Si", "Si", "Si", "Si", "Si", "Si", "C", "C", "C", "C", "C", "C", "C", "C", "Si", "Si", "Si", "Si", "Si", "Si", "Si", "Si", "C", "C", "C", "C", "C", "C", "C", "C", "Si", "Si", "Si", "Si", "Si", "Si", "Si", "Si", "C", "C", "C", "C", "C", "C", "C", "C", "Si", "Si", "Si", "Si", "Si", "Si", "Si", "Si", "C", "C", "C", "C", "C", "C", "C", "C", "Si", "Si", "Si", "Si", "Si", "Si", "Si", "Si", "C", "C", "C", "C", "C", "C", "C", "C", "Si", "Si", "Si", "Si", "Si", "Si", "Si", "Si", "C", "C", "C", "C", "C", "C", "C", "C", "Si", "Si", "Si", "Si", "Si", "Si", "Si", "Si", "C", "C", "C", "C", "C", "C", "C", "C", "Si", "Si", "Si", "Si", "Si", "Si", "Si", "Si", "C", "C", "C", "C", "C", "C", "C", "C", "Si", "Si", "Si", "Si", "Si", "Si", "Si", "Si", "C", "C", "C", "C", "C", "C", "C", "C", "Si", "Si", "Si", "Si", "Si", "Si", "Si", "Si", "Ni", "Ni", "Ni", "Ni", "Ni", "Ni", "Ni", "Ni", "Ni", "Ge", "Ge", "Ge", "Ge", "Ni", "Ni", "Ni", "Ni", "Ni", "Ni", "Ni", "Ge", "Ge", "Ge", "Ge", "Ni", "Ni", "Ni", "Ni", "Ni", "Ni", "Ni", "Ni", "Ge", "Ge", "Ge", "Ge", "Ni", "Ni", "Ni", "Ni", "Ni", "Ni", "Ni", "Ni", "Ge", "Ge", "Ge", "Ge", "Ni", "Ni", "Ni", "Ni", "Ni", "Ni", "Ni", "Ni", "Ge", "Ge", "Ge", "Ge", "Ni", "Ni", "Ni", "Ni", "Ni", "Ni", "Ni", "Ni", "Ge", "Ge", "Ge", "Ge", "Ni", "Ni", "Ni", "Ni", "Ni", "Ni", "Ni", "Ni", "Ge", "Ge", "Ge", "Ge", "Ni", "Ni", "Ni", "Ni", "Ni", "Ni", "Ni", "Ni"], "cartesian_positions_angstrom": [[-8.844, -12.364, -14.253], [-3.574, -3.05, -14.258], [-5.075, -9.236, -14.222], [-7.354, -6.141, -14.195], [-2.993, -7.646, -14.403], [-1.47, -1.54, -14.349], [-6.855, -10.763, -14.26], [-5.355, -4.606, -14.215], [-5.241, -12.122, -13.017], [-0.944, -3.256, -12.923], [-4.359, -6.294, -12.964], [-7.946, -9.136, -12.975], [-4.362, 0.031, -12.333], [-4.897, -3.108, -12.247], [-3.943, -8.561, -12.26], [-2.219, -6.841, -12.192], [-2.835, -1.879, -12.13], [-3.243, -10.906, -12.157], [-2.953, -4.476, -12.12], [-0.262, -1.169, -12.097], [-5.974, -10.196, -12.007], [-6.331, -5.193, -11.99], [-6.154, -7.688, -12.022], [-4.636, -1.518, -10.506], [-7.692, -10.779, -10.462], [-4.606, -4.608, -10.432], [-1.592, -4.69, -10.34], [-4.583, -10.703, -10.348], [-1.542, -1.539, -10.33], [-4.676, -7.738, -10.316], [-7.61, -7.651, -10.286], [-4.608, 0.005, -9.307], [-4.634, -3.066, -9.308], [-7.708, -9.24, -9.284], [-4.602, -6.153, -9.283], [-1.536, -3.099, -9.282], [-4.632, -12.29, -9.283], [-4.603, -9.229, -9.184], [-1.544, -6.156, -9.168], [-9.225, -12.309, -8.207], [-3.094, -3.076, -8.204], [-6.149, -3.078, -8.193], [-6.172, -12.306, -8.193], [-6.168, -9.244, -8.159], [-6.138, -6.145, -8.152], [-3.064, -9.229, -8.146], [-3.089, -6.16, -8.14], [-3.082, -1.538, -7.104], [-6.158, -1.534, -7.104], [-3.071, -10.783, -7.086], [-3.088, -4.605, -7.084], [-6.145, -4.605, -7.078], [-6.155, -7.696, -7.075], [-6.167, -10.781, -7.079], [-3.078, -7.696, -7.056], [-1.54, -1.537, -6.007], [-4.619, -1.537, -6.004], [-1.539, -4.609, -5.997], [-4.618, -10.781, -5.997], [-4.616, -4.608, -5.984], [-7.698, -10.78, -5.987], [-4.619, -7.702, -5.98], [-7.694, -7.69, -5.982], [-7.696, -9.236, -4.899], [-1.538, -6.149, -4.9], [-1.539, -3.074, -4.905], [-4.618, -9.242, -4.898], [-4.618, -6.155, -4.899], [-4.618, -3.072, -4.9], [-4.618, -0.003, -4.9], [-1.54, -0.003, -4.905], [-6.157, -12.314, -3.81], [-6.157, -9.236, -3.81], [-6.157, -6.157, -3.81], [-3.079, -12.314, -3.81], [-3.079, -9.236, -3.81], [-3.079, -6.157, -3.81], [-3.079, -3.079, -3.81], [-6.157, -3.079, -3.81], [-6.157, -10.775, -2.721], [-6.157, -7.696, -2.721], [-6.157, -4.618, -2.721], [-3.079, -10.775, -2.721], [-3.079, -7.696, -2.721], [-3.079, -4.618, -2.721], [-3.079, -1.539, -2.721], [-6.157, -1.539, -2.721], [-1.539, -1.539, -1.633], [-4.618, -10.775, -1.633], [-4.618, -7.696, -1.633], [-4.618, -1.539, -1.633], [-7.696, -10.775, -1.633], [-7.696, -7.696, -1.633], [-1.539, -4.618, -1.633], [-4.618, -4.618, -1.633], [-1.539, 0.0, -0.544], [-4.618, -9.236, -0.544], [-4.618, -6.157, -0.544], [-4.618, 0.0, -0.544], [-7.696, -9.236, -0.544], [-1.539, -6.157, -0.544], [-1.539, -3.079, -0.544], [-4.618, -3.079, -0.544], [-6.157, -3.079, 0.544], [-3.079, -12.314, 0.544], [-3.079, -9.236, 0.544], [-3.079, -3.079, 0.544], [-6.157, -12.314, 0.544], [-6.157, -9.236, 0.544], [-6.157, -6.157, 0.544], [-3.079, -6.157, 0.544], [-6.157, -1.539, 1.633], [-3.079, -10.775, 1.633], [-3.079, -7.696, 1.633], [-3.079, -1.539, 1.633], [-6.157, -10.775, 1.633], [-6.157, -7.696, 1.633], [-6.157, -4.618, 1.633], [-3.079, -4.618, 1.633], [-4.618, -4.618, 2.721], [-4.618, -1.539, 2.721], [-7.696, -10.775, 2.721], [-1.539, -4.618, 2.721], [-1.539, -1.539, 2.721], [-4.618, -10.775, 2.721], [-4.618, -7.696, 2.721], [-7.696, -7.696, 2.721], [-4.618, -3.079, 3.81], [-7.696, -12.314, 3.81], [-7.696, -9.236, 3.81], [-1.539, -3.079, 3.81], [-4.618, -12.314, 3.81], [-4.618, -9.236, 3.81], [-4.618, -6.157, 3.81], [-1.539, -6.157, 3.81], [-3.079, -6.166, 4.908], [-3.078, -3.077, 4.896], [-6.154, -12.308, 4.894], [-6.155, -6.159, 4.904], [-6.16, -3.083, 4.898], [-3.082, -12.308, 4.895], [-3.075, -9.228, 4.909], [-6.158, -9.232, 4.907], [-6.168, -1.538, 5.966], [-3.079, -1.531, 5.97], [-3.076, -10.765, 5.989], [-3.08, -4.624, 5.986], [-6.152, -10.774, 5.994], [-6.161, -4.627, 6.0], [-6.15, -7.69, 6.006], [-3.069, -7.698, 6.03], [-4.627, -1.523, 7.038], [-1.543, -1.535, 7.061], [-7.696, -10.784, 7.08], [-4.609, -10.774, 7.086], [-1.556, -4.615, 7.086], [-4.609, -4.604, 7.078], [-4.626, -7.704, 7.115], [-7.667, -7.687, 7.126], [-4.638, -3.044, 8.117], [-1.574, -3.076, 8.138], [-4.593, -12.309, 8.145], [-4.634, -0.018, 8.148], [-7.649, -9.245, 8.172], [-4.591, -6.156, 8.194], [-1.533, -6.137, 8.24], [-4.623, -9.249, 8.234], [-3.066, -0.045, 9.191], [-6.176, -3.014, 9.204], [-3.123, -2.994, 9.246], [-6.13, -5.871, 9.261], [-3.025, -9.248, 9.252], [-0.012, -0.035, 9.318], [-6.198, -9.448, 9.393], [-3.063, -6.145, 9.401], [-4.974, -7.603, 10.295], [-3.751, -4.55, 10.822], [-8.679, -10.682, 10.823], [-2.892, -1.44, 10.87], [-6.196, -4.358, 10.94], [-6.502, -1.712, 11.003], [-2.7, -7.849, 11.031], [-6.135, -11.166, 11.096], [-6.617, -8.886, 11.623], [-6.418, -6.568, 11.754], [-4.335, -9.631, 11.77], [-4.725, -0.406, 11.811], [-2.059, -3.353, 11.845], [-4.558, -2.778, 12.508], [-3.881, -11.978, 12.519], [-2.307, -5.751, 12.435], [-4.359, -7.427, 12.92], [-7.94, -10.523, 13.096], [-2.622, -1.268, 13.237], [-6.546, -4.291, 13.292], [-4.402, -5.087, 13.47], [-2.101, -8.169, 13.442], [-6.584, -1.96, 13.674], [-5.821, -11.226, 13.697], [-6.51, -6.706, 14.123], [-2.664, -3.674, 14.17], [-4.834, -0.524, 14.185], [-4.009, -9.738, 14.106], [-2.859, -6.337, 14.864], [-5.056, -3.237, 15.034], [-1.173, -0.154, 15.044], [-6.61, -9.296, 14.88], [-7.225, -4.867, 15.457], [-3.283, -1.765, 15.461], [-8.639, -10.944, 15.388], [-4.813, -7.851, 15.302], [-2.657, -8.625, 16.039], [-4.985, -5.57, 16.072], [-1.117, -2.536, 16.091], [-6.497, -11.712, 16.057], [-6.914, -7.107, 16.622], [-3.078, -4.012, 16.706], [-5.357, -0.96, 16.683], [-4.592, -10.17, 16.597], [-2.904, -6.331, 17.309], [-5.221, -3.261, 17.402], [-1.335, -0.147, 17.386], [-6.73, -9.398, 17.307], [-7.001, -4.754, 17.78], [-3.121, -1.619, 17.798], [-8.514, -10.879, 17.743], [-4.686, -7.805, 17.706], [-2.179, -8.199, 18.583], [-4.487, -5.148, 18.624], [-0.654, -2.039, 18.633], [-6.039, -11.274, 18.599], [-6.292, -6.637, 18.989], [-2.452, -3.541, 19.012], [-4.762, -0.456, 19.004], [-3.99, -9.686, 18.937], [-2.272, -5.849, 19.737], [-4.594, -2.755, 19.755], [-3.825, -11.975, 19.735], [-6.132, -8.923, 19.704], [-6.494, -4.292, 20.233], [-2.645, -1.217, 20.271], [-8.034, -10.444, 20.215], [-4.2, -7.366, 20.233], [-2.086, -8.187, 20.995], [-4.374, -5.108, 21.026], [-0.525, -2.023, 21.035], [-5.928, -11.254, 21.008], [-6.452, -6.75, 21.369], [-2.621, -3.609, 21.366], [-4.906, -0.535, 21.357], [-4.159, -9.761, 21.288], [-2.768, -6.336, 22.34], [-5.123, -3.26, 22.364], [-1.253, -0.143, 22.317], [-6.641, -9.383, 22.315], [-7.121, -4.811, 22.443], [-3.293, -1.721, 22.552], [-8.674, -10.924, 22.454], [-4.796, -7.898, 22.526], [-2.627, -8.649, 23.443], [-4.946, -5.625, 23.369], [-1.153, -2.481, 23.382], [-6.505, -11.733, 23.379], [-6.927, -7.12, 23.956], [-3.113, -4.036, 23.898], [-5.419, -0.973, 23.852], [-4.586, -10.189, 23.804]]}}, {"contact_face": "(001)", "contact_strains_percent": [2.3, -4.0], "area_angstrom2": 56.9, "formula": "C54Ge30Ni64Si60", "electron_barrier_eV": 0.73, "hole_barrier_eV": 1.49, "interface_energy_J_per_m2": 1.52, "rough_electron_barriers_at_the_semiconductors_upper_and_lower_faces_from_the_field_in_its_middle_eV": [0.64, 0.82], "k_mesh": [4, 4, 1], "largest_force_eV_per_angstrom": 0.107, "relaxation_settled": true, "thickest_mixed_layer_angstrom": 0.0, "contact_atoms": 94, "contact_atoms_over_3.6_angstrom_from_the_semiconductors": 72, "structure_from_the_learned_potential": {"lattice_angstrom": [[6.157, 0.0, 0.0], [0.0, 9.236, 0.0], [-2.022, 2.188, 40.798]], "species": ["Ni", "Ni", "Ni", "Ni", "Ge", "Ge", "Ge", "Ni", "Ni", "Ge", "Ge", "Ge", "Ni", "Ni", "Ni", "Ni", "Ni", "Ni", "Ni", "Si", "Si", "Si", "Si", "Si", "Si", "C", "C", "C", "C", "C", "C", "Si", "Si", "Si", "Si", "Si", "Si", "C", "C", "C", "C", "C", "C", "Si", "Si", "Si", "Si", "Si", "Si", "C", "C", "C", "C", "C", "C", "Si", "Si", "Si", "Si", "Si", "Si", "C", "C", "C", "C", "C", "C", "Si", "Si", "Si", "Si", "Si", "Si", "C", "C", "C", "C", "C", "C", "Si", "Si", "Si", "Si", "Si", "Si", "C", "C", "C", "C", "C", "C", "Si", "Si", "Si", "Si", "Si", "Si", "C", "C", "C", "C", "C", "C", "Si", "Si", "Si", "Si", "Si", "Si", "C", "C", "C", "C", "C", "C", "Si", "Si", "Si", "Si", "Si", "Si", "C", "C", "C", "C", "C", "C", "Si", "Si", "Si", "Si", "Si", "Si", "Ni", "Ni", "Ni", "Ni", "Ni", "Ni", "Ni", "Ni", "Ge", "Ge", "Ge", "Ni", "Ni", "Ni", "Ni", "Ge", "Ge", "Ge", "Ni", "Ni", "Ni", "Ni", "Ni", "Ni", "Ge", "Ge", "Ge", "Ni", "Ni", "Ni", "Ni", "Ni", "Ni", "Ge", "Ge", "Ge", "Ni", "Ni", "Ni", "Ni", "Ni", "Ni", "Ge", "Ge", "Ge", "Ni", "Ni", "Ni", "Ni", "Ni", "Ni", "Ge", "Ge", "Ge", "Ni", "Ni", "Ni", "Ni", "Ni", "Ni", "Ge", "Ge", "Ge", "Ni", "Ni", "Ni", "Ni", "Ni", "Ni", "Ge", "Ge", "Ge", "Ni", "Ni", "Ni"], "cartesian_positions_angstrom": [[1.185, 7.001, -15.135], [3.311, 3.866, -15.117], [5.346, 0.858, -15.1], [3.025, 1.411, -14.324], [5.372, 3.168, -14.202], [3.231, 6.125, -14.178], [1.189, 9.165, -14.116], [1.165, 4.625, -14.178], [5.062, 7.597, -14.117], [4.417, 0.185, -12.883], [0.24, 6.192, -12.824], [1.88, 2.871, -12.894], [4.078, 2.537, -12.298], [2.982, 4.82, -12.129], [3.136, 7.506, -12.109], [2.295, 0.659, -12.086], [0.196, 8.256, -12.004], [0.053, 1.539, -12.012], [6.105, 4.103, -12.007], [4.554, 4.583, -10.452], [4.667, 7.714, -10.429], [1.525, 4.617, -10.394], [1.633, 7.743, -10.394], [4.712, 1.584, -10.327], [1.4, 1.506, -10.249], [4.636, 6.158, -9.327], [1.539, 6.17, -9.301], [4.604, 9.242, -9.278], [1.545, 3.087, -9.252], [4.595, 3.103, -9.228], [1.547, 9.218, -9.184], [3.092, 6.162, -8.214], [0.001, 6.161, -8.207], [6.147, 3.096, -8.162], [6.143, 9.226, -8.154], [3.09, 9.24, -8.15], [3.074, 3.083, -8.153], [3.079, 4.634, -7.091], [3.087, 7.687, -7.089], [0.003, 4.636, -7.087], [6.146, 7.683, -7.083], [6.151, 1.545, -7.081], [3.081, 1.544, -7.066], [1.54, 7.692, -5.998], [4.618, 4.627, -5.994], [1.541, 4.629, -5.994], [4.616, 7.688, -5.987], [1.536, 1.541, -5.987], [4.619, 1.544, -5.982], [1.539, 3.084, -4.903], [1.539, 6.161, -4.899], [1.538, -0.003, -4.904], [4.618, 3.086, -4.9], [4.617, 6.156, -4.895], [4.617, -0.002, -4.9], [3.079, 0.0, -3.81], [3.079, 3.079, -3.81], [3.079, 6.157, -3.81], [6.157, 0.0, -3.81], [6.157, 3.079, -3.81], [6.157, 6.157, -3.81], [3.079, 1.539, -2.721], [3.079, 4.618, -2.721], [3.079, 7.696, -2.721], [6.157, 1.539, -2.721], [6.157, 4.618, -2.721], [6.157, 7.696, -2.721], [4.618, 7.696, -1.633], [4.618, 1.539, -1.633], [4.618, 4.618, -1.633], [1.539, 7.696, -1.633], [1.539, 1.539, -1.633], [1.539, 4.618, -1.633], [4.618, 0.0, -0.544], [4.618, 3.079, -0.544], [4.618, 6.157, -0.544], [1.539, 0.0, -0.544], [1.539, 3.079, -0.544], [1.539, 6.157, -0.544], [0.0, 6.157, 0.544], [0.0, 0.0, 0.544], [0.0, 3.079, 0.544], [3.079, 6.157, 0.544], [3.079, 0.0, 0.544], [3.079, 3.079, 0.544], [0.0, 7.696, 1.633], [0.0, 1.539, 1.633], [0.0, 4.618, 1.633], [3.079, 7.696, 1.633], [3.079, 1.539, 1.633], [3.079, 4.618, 1.633], [1.539, 4.618, 2.721], [1.539, 7.696, 2.721], [1.539, 1.539, 2.721], [4.618, 4.618, 2.721], [4.618, 7.696, 2.721], [4.618, 1.539, 2.721], [1.539, 6.157, 3.81], [1.539, 0.0, 3.81], [1.539, 3.079, 3.81], [4.618, 6.157, 3.81], [4.618, 0.0, 3.81], [4.618, 3.079, 3.81], [3.078, 3.07, 4.901], [3.079, 6.156, 4.895], [3.079, -0.0, 4.899], [6.159, 3.079, 4.903], [6.156, 6.15, 4.903], [6.158, -0.001, 4.899], [3.078, 4.613, 5.981], [3.079, 7.698, 5.985], [6.155, 7.693, 5.986], [0.011, 1.541, 5.994], [3.078, 1.531, 6.004], [6.151, 4.612, 6.011], [1.539, 7.7, 7.068], [4.617, 7.692, 7.074], [1.556, 4.623, 7.078], [4.634, 1.533, 7.078], [4.59, 4.608, 7.093], [1.536, 1.529, 7.106], [1.546, 6.169, 8.143], [4.657, -0.001, 8.148], [4.581, 6.15, 8.175], [4.59, 3.055, 8.185], [1.554, 3.087, 8.189], [1.543, 9.208, 8.208], [0.006, 6.076, 9.217], [6.133, 3.27, 9.229], [3.136, 0.016, 9.251], [3.05, 6.333, 9.296], [6.144, 9.141, 9.338], [3.068, 2.932, 9.343], [0.921, 1.782, 10.563], [5.879, 4.723, 10.921], [3.508, 7.925, 10.968], [6.053, 7.264, 11.06], [3.181, 1.349, 11.06], [1.954, 5.837, 11.232], [3.391, 3.838, 11.336], [5.451, 0.262, 11.486], [5.29, 2.498, 11.812], [1.57, 8.781, 11.878], [4.168, 5.932, 12.053], [1.234, 3.692, 12.4], [0.928, 1.329, 13.178], [2.698, 7.24, 13.287], [5.054, 4.196, 13.341], [0.669, 5.811, 13.304], [2.872, 2.546, 13.454], [4.531, 8.653, 13.378], [0.554, 8.11, 14.132], [2.729, 4.836, 14.254], [4.848, 1.695, 14.243], [4.791, 6.422, 14.625], [0.7, 3.294, 14.856], [2.714, 0.258, 14.758], [0.614, 0.979, 15.529], [2.682, 7.182, 15.579], [4.76, 4.13, 15.614], [4.876, 8.751, 15.812], [0.792, 5.714, 15.754], [2.911, 2.644, 15.84], [1.07, 8.307, 16.796], [3.13, 5.252, 16.817], [5.244, 2.183, 16.821], [5.387, 6.855, 17.089], [1.299, 3.802, 17.125], [3.379, 0.74, 17.122], [1.269, 1.48, 17.888], [3.304, 7.665, 17.892], [5.351, 4.593, 17.931], [5.358, 9.203, 18.391], [1.244, 6.113, 18.373], [3.316, 3.036, 18.405], [1.292, 8.412, 19.168], [3.346, 5.348, 19.184], [5.419, 2.26, 19.184], [5.216, 6.809, 19.472], [1.117, 3.723, 19.485], [3.152, 0.627, 19.486], [0.816, 1.086, 20.464], [2.866, 7.263, 20.459], [4.914, 4.167, 20.463], [4.738, 8.718, 20.751], [0.627, 5.64, 20.745], [2.69, 2.549, 20.755], [0.679, 7.944, 21.559], [2.724, 4.861, 21.544], [4.79, 1.777, 21.56], [4.774, 6.385, 22.019], [0.672, 3.305, 22.009], [2.716, 0.252, 22.042], [0.615, 1.012, 22.852], [2.698, 7.201, 22.842], [4.74, 4.098, 22.84], [4.919, 8.811, 23.106], [0.849, 5.769, 23.098], [2.91, 2.648, 23.11], [1.114, 8.334, 24.171], [3.169, 5.279, 24.136], [5.237, 2.219, 24.2], [5.382, 6.879, 24.328], [1.278, 3.8, 24.268], [3.338, 0.73, 24.381], [1.211, 1.431, 25.209], [3.277, 7.636, 25.243], [5.298, 4.611, 25.215]]}, "structure_relaxed_in_r2scan": {"lattice_angstrom": [[6.157, 0.0, 0.0], [0.0, 9.236, 0.0], [-2.051, 2.178, 40.791]], "species": ["Ni", "Ni", "Ni", "Ni", "Ge", "Ge", "Ge", "Ni", "Ni", "Ge", "Ge", "Ge", "Ni", "Ni", "Ni", "Ni", "Ni", "Ni", "Ni", "Si", "Si", "Si", "Si", "Si", "Si", "C", "C", "C", "C", "C", "C", "Si", "Si", "Si", "Si", "Si", "Si", "C", "C", "C", "C", "C", "C", "Si", "Si", "Si", "Si", "Si", "Si", "C", "C", "C", "C", "C", "C", "Si", "Si", "Si", "Si", "Si", "Si", "C", "C", "C", "C", "C", "C", "Si", "Si", "Si", "Si", "Si", "Si", "C", "C", "C", "C", "C", "C", "Si", "Si", "Si", "Si", "Si", "Si", "C", "C", "C", "C", "C", "C", "Si", "Si", "Si", "Si", "Si", "Si", "C", "C", "C", "C", "C", "C", "Si", "Si", "Si", "Si", "Si", "Si", "C", "C", "C", "C", "C", "C", "Si", "Si", "Si", "Si", "Si", "Si", "C", "C", "C", "C", "C", "C", "Si", "Si", "Si", "Si", "Si", "Si", "Ni", "Ni", "Ni", "Ni", "Ni", "Ni", "Ni", "Ni", "Ge", "Ge", "Ge", "Ni", "Ni", "Ni", "Ni", "Ge", "Ge", "Ge", "Ni", "Ni", "Ni", "Ni", "Ni", "Ni", "Ge", "Ge", "Ge", "Ni", "Ni", "Ni", "Ni", "Ni", "Ni", "Ge", "Ge", "Ge", "Ni", "Ni", "Ni", "Ni", "Ni", "Ni", "Ge", "Ge", "Ge", "Ni", "Ni", "Ni", "Ni", "Ni", "Ni", "Ge", "Ge", "Ge", "Ni", "Ni", "Ni", "Ni", "Ni", "Ni", "Ge", "Ge", "Ge", "Ni", "Ni", "Ni", "Ni", "Ni", "Ni", "Ge", "Ge", "Ge", "Ni", "Ni", "Ni"], "cartesian_positions_angstrom": [[1.232, 7.063, -15.085], [3.355, 3.874, -15.068], [5.411, 0.88, -15.043], [3.057, 1.416, -14.331], [5.44, 3.186, -14.212], [3.27, 6.117, -14.136], [1.245, 9.202, -14.064], [1.17, 4.66, -14.199], [5.082, 7.57, -14.121], [4.44, 0.182, -12.902], [0.276, 6.191, -12.786], [1.901, 2.882, -12.919], [4.127, 2.626, -12.355], [2.89, 4.848, -12.123], [3.159, 7.522, -12.112], [2.37, 0.724, -12.064], [0.18, 8.251, -11.985], [0.07, 1.526, -12.058], [6.167, 4.102, -11.989], [4.544, 4.575, -10.473], [4.632, 7.71, -10.411], [1.527, 4.608, -10.36], [1.641, 7.727, -10.387], [4.647, 1.577, -10.37], [1.42, 1.491, -10.248], [4.637, 6.146, -9.335], [1.532, 6.163, -9.291], [4.606, 9.244, -9.281], [1.529, 3.072, -9.245], [4.578, 3.092, -9.247], [1.542, 9.206, -9.181], [3.09, 6.155, -8.216], [-0.006, 6.155, -8.204], [6.129, 3.089, -8.17], [6.138, 9.219, -8.154], [3.087, 9.238, -8.148], [3.07, 3.073, -8.154], [3.077, 4.628, -7.092], [3.087, 7.682, -7.09], [-0.005, 4.626, -7.088], [6.141, 7.68, -7.08], [6.145, 1.54, -7.082], [3.078, 1.539, -7.063], [1.538, 7.689, -6.001], [4.614, 4.622, -5.995], [1.537, 4.625, -5.998], [4.613, 7.685, -5.986], [1.533, 1.538, -5.99], [4.615, 1.541, -5.982], [1.538, 3.081, -4.904], [1.538, 6.158, -4.901], [1.537, -0.004, -4.905], [4.618, 3.082, -4.899], [4.616, 6.153, -4.895], [4.617, -0.004, -4.9], [3.079, 0.0, -3.81], [3.079, 3.079, -3.81], [3.079, 6.157, -3.81], [6.157, 0.0, -3.81], [6.157, 3.079, -3.81], [6.157, 6.157, -3.81], [3.079, 1.539, -2.721], [3.079, 4.618, -2.721], [3.079, 7.696, -2.721], [6.157, 1.539, -2.721], [6.157, 4.618, -2.721], [6.157, 7.696, -2.721], [4.618, 7.696, -1.633], [4.618, 1.539, -1.633], [4.618, 4.618, -1.633], [1.539, 7.696, -1.633], [1.539, 1.539, -1.633], [1.539, 4.618, -1.633], [4.618, 0.0, -0.544], [4.618, 3.079, -0.544], [4.618, 6.157, -0.544], [1.539, 0.0, -0.544], [1.539, 3.079, -0.544], [1.539, 6.157, -0.544], [0.0, 6.157, 0.544], [0.0, 0.0, 0.544], [0.0, 3.079, 0.544], [3.079, 6.157, 0.544], [3.079, 0.0, 0.544], [3.079, 3.079, 0.544], [0.0, 7.696, 1.633], [0.0, 1.539, 1.633], [0.0, 4.618, 1.633], [3.079, 7.696, 1.633], [3.079, 1.539, 1.633], [3.079, 4.618, 1.633], [1.539, 4.618, 2.721], [1.539, 7.696, 2.721], [1.539, 1.539, 2.721], [4.618, 4.618, 2.721], [4.618, 7.696, 2.721], [4.618, 1.539, 2.721], [1.539, 6.157, 3.81], [1.539, 0.0, 3.81], [1.539, 3.079, 3.81], [4.618, 6.157, 3.81], [4.618, 0.0, 3.81], [4.618, 3.079, 3.81], [3.08, 3.074, 4.902], [3.082, 6.162, 4.897], [3.08, 0.003, 4.901], [6.16, 3.085, 4.905], [6.156, 6.154, 4.904], [6.158, 0.002, 4.898], [3.089, 4.622, 5.979], [3.085, 7.702, 5.989], [6.157, 7.696, 5.986], [0.014, 1.545, 5.985], [3.082, 1.534, 6.0], [6.156, 4.62, 6.012], [1.539, 7.706, 7.068], [4.625, 7.698, 7.082], [1.57, 4.636, 7.073], [4.64, 1.538, 7.072], [4.598, 4.618, 7.102], [1.539, 1.538, 7.096], [1.555, 6.179, 8.147], [4.669, 0.009, 8.148], [4.598, 6.161, 8.196], [4.606, 3.057, 8.182], [1.575, 3.102, 8.16], [1.546, 9.219, 8.195], [0.029, 6.099, 9.252], [6.164, 3.237, 9.217], [3.14, 0.012, 9.242], [3.055, 6.369, 9.3], [6.156, 9.199, 9.334], [3.074, 2.921, 9.326], [0.907, 1.805, 10.646], [5.831, 4.681, 10.916], [3.469, 7.934, 10.992], [6.046, 7.226, 11.164], [3.172, 1.334, 11.089], [1.94, 5.805, 11.216], [3.344, 3.814, 11.337], [5.444, 0.255, 11.482], [5.257, 2.49, 11.834], [1.553, 8.782, 11.909], [4.13, 5.914, 12.034], [1.197, 3.694, 12.444], [0.914, 1.323, 13.204], [2.671, 7.219, 13.285], [5.04, 4.192, 13.349], [0.643, 5.811, 13.295], [2.844, 2.53, 13.438], [4.491, 8.618, 13.346], [0.503, 8.096, 14.093], [2.708, 4.819, 14.245], [4.811, 1.65, 14.203], [4.778, 6.418, 14.662], [0.664, 3.284, 14.904], [2.691, 0.221, 14.801], [0.58, 0.965, 15.509], [2.641, 7.14, 15.555], [4.712, 4.124, 15.599], [4.842, 8.728, 15.806], [0.76, 5.7, 15.775], [2.885, 2.615, 15.829], [1.084, 8.321, 16.776], [3.134, 5.264, 16.828], [5.242, 2.194, 16.805], [5.414, 6.877, 17.112], [1.322, 3.814, 17.139], [3.396, 0.751, 17.136], [1.281, 1.5, 17.835], [3.318, 7.688, 17.834], [5.372, 4.612, 17.883], [5.371, 9.22, 18.428], [1.262, 6.122, 18.438], [3.327, 3.047, 18.452], [1.314, 8.426, 19.137], [3.378, 5.369, 19.172], [5.436, 2.271, 19.162], [5.228, 6.835, 19.49], [1.122, 3.722, 19.498], [3.162, 0.642, 19.497], [0.798, 1.074, 20.441], [2.851, 7.263, 20.44], [4.898, 4.15, 20.437], [4.704, 8.709, 20.776], [0.587, 5.621, 20.764], [2.656, 2.531, 20.784], [0.654, 7.935, 21.504], [2.696, 4.841, 21.48], [4.769, 1.761, 21.518], [4.744, 6.357, 22.061], [0.644, 3.28, 22.052], [2.697, 0.237, 22.076], [0.591, 0.999, 22.837], [2.664, 7.198, 22.823], [4.705, 4.076, 22.812], [4.913, 8.79, 23.129], [0.843, 5.751, 23.1], [2.889, 2.625, 23.134], [1.128, 8.359, 24.191], [3.177, 5.288, 24.112], [5.258, 2.244, 24.199], [5.422, 6.881, 24.329], [1.293, 3.812, 24.279], [3.365, 0.737, 24.396], [1.246, 1.464, 25.156], [3.289, 7.629, 25.191], [5.303, 4.626, 25.169]]}}], "notes_on_the_results": {"notes": ["the search could add or remove atoms at the chemical potentials given, as if from a reservoir, and the interface energy includes what that gained; had the two crystals been their only source, with pure elements left over, the same cells would give 1.97 J/m², or less if those elements reacted in turn"]}, "run_times": ["structure search with the learned potential PET-MAD, 2 runs (208 to 267 atoms): 1,098 to 1,391 s each on 16 vCPUs (AMD EPYC).", "r²SCAN relaxation in our DFT code, 2 runs (208 to 267 atoms): 160 to 675 s each on 16 vCPUs (AMD EPYC, Intel Xeon).", "r²SCAN single point in our DFT code (267 atoms): 6,745 s on 16 vCPUs (Intel Xeon).", "r²SCAN single point in our DFT code (208 atoms): 314 s on 16 vCPUs (AMD EPYC)."]}